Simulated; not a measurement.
{"formula": "ZnMn2F6", "space_group": "P4_2/mnm", "property": "effective masses", "method": {"name": "r²SCAN+U without spin–orbit coupling or phonons, as the bare bands' conductivity masses, averaged over each edge's carriers at 300 K", "program": "The DFT code and BoltzTraP2 26.3.1"}, "notes": ["A carrier's mass is the harmonic mean over directions.", "The distance to the next band is the least at one k-point, among the states within 0.1 eV of the edge.", "The moments are held in their order, which a real crystal may have lost at 300 K. Another order, even of nearly the same energy, can halve or double a heavy mass.", "Values are capped at 50 mₑ. A heavier mass is only rough, and the interpolation's noise can make it far too light.", "These masses can depend strongly on the U, and with the same U two codes differed by a quarter in one of our tests. Real carriers in such a crystal may hop as small polarons, which are left out.", "Coordinates of k are in the reciprocal axes of the conventional cell.", "The remaining notes are on the crystal's structure and ground state.", "In our tests on five chlorides and bromides, the gap in r²SCAN with a U was up to 1.5 eV too narrow. We have tested no fluoride, whose gap may be several eV too narrow.", "r²SCAN+U can choose the wrong magnetic order, or give one to a crystal that really has none."], "caution": "Some of these results are doubtful; see the notes after them.", "structure": {"cell": {"a": 4.827, "c": 9.751}, "sites": [["Zn", "2a", 0, 0, 0], ["Mn", "4e", 0, 0, 0.3337], ["F", "4f", 0.2968, 0.2968, 0], ["F", "8j", 0.3077, 0.3077, 0.3392]], "relaxed_in": "r²SCAN+U (U = 1.7 eV on Mn)", "starting_structure": "a calculated one from the Alexandria database"}, "values": {"electron_mass_mₑ": 0.51, "electron_masses_by_direction_mₑ": {"in the ab plane": 0.52, "along c": 0.49}, "electron_density_of_states_mass_mₑ": 0.5, "effective_density_of_conduction_states_at_300_K_per_cm3": 9e+18, "conduction_bottom_at": "Γ", "distance_to_the_next_conduction_band_of_its_spin_eV": 1.67, "hole_mass_mₑ": 4.2, "hole_masses_by_direction_mₑ": {"in the ab plane": 2.8, "along c": "over 50"}, "hole_density_of_states_mass_mₑ": 23, "effective_density_of_valence_states_at_300_K_per_cm3": 2.8e+21, "valence_top_at": "near k = (0.28, 0.19, 0.04)", "distance_to_the_next_valence_band_of_its_spin_eV": 0.0}, "ground_state": {"method": "r²SCAN+U", "program": "dft", "energy_above_hull_meV_per_atom": 3, "magnetic_order": "antiferromagnetic"}, "notes_on_the_results": {"notes": ["The valence band comes within 0.02 eV of its top at X too.", "Holes, whose edge lies at a point near k = (0.28, 0.19, 0.04): 2.81 mₑ in the ab plane and 620 along c, with a harmonic mean of 4.21. Their band comes within 0.02 eV of that edge at X. Their density-of-states mass, with all bands and valleys, is 23.4 mₑ. At the edge's own wavevector, the next band of its spin lies 0.24 eV lower. Among the states within 0.1 eV of the edge, that vertical distance falls to zero."], "on_the_method": {"known_error": "We have no test on magnets or on bands as narrow as its holes', whose masses depend strongly on the functional and the U, and whose real carriers often hop as small polarons."}}, "run_times": {"this_property": ["r²SCAN+U single point with band energies, 7 runs (18 atoms, 192 k-points, spin-polarised): from 18 s (bands at 32 k-points) to 83 s (bands at 320 k-points) on 16 vCPUs (AMD EPYC), summing to 4.7 min.", "BoltzTraP2, band interpolation and Boltzmann transport (18 atoms, 10 bands, 462 irreducible k-points): 13 s on 4 vCPUs (AMD EPYC).", "Together these used 76 vCPU-minutes."]}}